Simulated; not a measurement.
{"formula": "ZrCu2Zn3", "space_group": "P6/mmm", "property": "orbital make-up of the electronic states", "method": {"name": "r²SCAN, with Löwdin's projections of the states", "program": "our DFT code", "known_error": "In our tests on 61 crystals, our DFT code and VASP agreed within 0.05 eV on a centre and 1 point on a share nine times in ten, but another choice of orbitals often changes a share by 10 to 60% of itself, and typically moves a centre by 0.1 eV, or by 0.3 for an early metal's d and 0.7 for a metal's p."}, "notes": ["Our DFT code projects the states on free atoms' orbitals, made orthogonal by Löwdin's method, and our own script averages over energy, so counts and shares are approximate.", "A shell's centre is the mean energy of the middle 80% of its filled states, over all its element's atoms, and its marks are the means around their 10% and 90% points. Its count includes its share of the bonds, so a formally empty shell has one too.", "In our tests against measurement (in arXiv:1505.05245 and arXiv:2007.11150), r²SCAN put the d states of Zn and Cd 1.6 to 3.2 eV too high.", "Energies are from the Fermi level, and states are counted down to −12 eV, or −17 for Zr 4d and Zn 3d. A shell may have gaps between its marks, so its centre is a mean and needn't be a level. Weight in a distant band can pull a mark far out, and the centre too.", "Densities of states are of both spins, and are converged to about 5%, except beside narrow peaks and in dips. Those at the Fermi level are averaged over about 0.1 eV, so beside a steep edge they take in its tail."], "caution": "Some of these results are doubtful; see the notes after them.", "structure": {"cell": {"a": 4.949, "c": 4.101}, "sites": [["Zr", "1a", 0, 0, 0], ["Cu", "2c", "1/3", "2/3", 0], ["Zn", "3g", 0.5, 0, 0.5]], "relaxed_in": "r²SCAN", "starting_structure": "a calculated one from the Alexandria database"}, "values": {"filled_shells": {"Zr 4d": {"electrons_per_atom": 3.5, "centre_eV": -2.0, "lower_mark_eV": -5.8, "upper_mark_eV": -0.4}, "Cu 3d": {"electrons_per_atom": 9.7, "centre_eV": -3.59, "lower_mark_eV": -4.5, "upper_mark_eV": -2.8}, "Zn 3d": {"electrons_per_atom": 10.0, "centre_eV": -7.64, "lower_mark_eV": -8.3, "upper_mark_eV": -7.0}}, "states_at_the_fermi_level_per_eV_per_atom": 0.31, "mean_states_per_eV_per_atom_in_ranges_from_the_fermi_level": {"−1.5 to 0 eV": 0.45, "−0.3 to 0 eV": 0.32, "0 to 0.3 eV": 0.35, "0 to 1.5 eV": 0.4}, "shares_at_the_fermi_level_percent": {"Zr 4d": 45, "Cu 3d": 9, "Zn 3d": 1, "the rest": 45}, "states_at_the_fermi_level_per_eV_per_atom_of_its_element": {"Zr 4d": 0.82, "Cu 3d": 0.08, "Zn 3d": 0.007}}, "ground_state": {"method": "r²SCAN", "program": "our DFT code", "energy_above_hull_meV_per_atom": 2, "magnetic_order": "none"}, "notes_on_the_results": {"notes": ["Within 1.5 eV of the Fermi level the density of states, per eV and atom and averaged over about 0.1 eV, is highest (0.68) at −0.85 eV. Within 1.5 eV of the Fermi level it is lowest (0.26) at +0.95 eV.", "The rest of the states lies in shells that aren't named, such as most elements' outer s, or in no orbital, as between the atoms. At the Fermi level it is so large that the named shells are a poor description. Most metals' empty p shells aren't projected on, so their neighbours' counts and shares take in part of that weight."]}, "run_times": {"this_property": ["Our DFT code, r²SCAN single point with density of states (6 atoms, 576 k-points, 3,600-point k-mesh for the density of states): 22 s on 4 vCPUs (AMD EPYC)."]}}